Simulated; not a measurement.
{"formula": "AgBr5", "space_group": "P2_1/m", "property": "electric field gradients and quadrupole couplings", "method": {"name": "r²SCAN+rVV10", "program": "dft", "known_error": "In our tests on 74 crystals, 83 quadrupole couplings of various elements lay typically 10% from the measured ones, and within 25% four times in five, though small ones can be far off."}, "notes": ["The gradients are for atoms at rest. Vzz is the tensor's principal value of largest size. A coupling is the size of eQVzz/h, for the isotope's tabulated quadrupole moment Q (Stone, IAEA, INDC(NDS)-0833, 2021). A site's number counts its element's sites in the structure's order.", "The remaining notes are on the crystal's structure and ground state.", "r²SCAN+rVV10 puts Cu's and Ag's filled d levels too high, so such a compound's gap is typically 1 to 2 eV too narrow, and can close."], "caution": "Some of these results are doubtful; see the notes after them.", "structure": {"cell": {"a": 5.711, "b": 11.671, "c": 6.341, "beta": 103.83}, "sites": [["Ag", "2e", 0.2092, 0.25, 0.1291], ["Br", "2e", 0.663, 0.25, 0.2941], ["Br", "4f", 0.1068, 0.5743, 0.9187], ["Br", "4f", 0.274, 0.1505, 0.6734]], "relaxed_in": "r²SCAN+rVV10", "starting_structure": "a calculated one from the Alexandria database"}, "values": {"sites": {"Ag": {"Vzz_1e21_V_per_m2": 9.12, "asymmetry": 0.89}, "Br1": {"Vzz_1e21_V_per_m2": -12.8, "asymmetry": 0.73, "Vzz_axis": "at 57° to its shortest bond (to Ag)", "isotope": "79Br", "quadrupole_coupling_size_MHz": 95.2, "highest_NQR_line_MHz": 51.6}, "Br2": {"Vzz_1e21_V_per_m2": 79.3, "asymmetry": 0.33, "Vzz_axis": "towards a neighbouring Br", "isotope": "79Br", "quadrupole_coupling_size_MHz": 592, "highest_NQR_line_MHz": 301}, "Br3": {"Vzz_1e21_V_per_m2": 106, "asymmetry": 0.08, "Vzz_axis": "along b (towards a neighbouring Br)", "isotope": "79Br", "quadrupole_coupling_size_MHz": 788, "highest_NQR_line_MHz": 394}}}, "ground_state": {"method": "r²SCAN+rVV10", "program": "dft", "energy_above_hull_meV_per_atom": 126, "magnetic_order": "none"}, "notes_on_the_results": {"notes": ["By Löwdin's projections, Br1's p orbital along the axis of Vzz holds 1.87 electrons, and the two across it 1.75 each on average; Br2's p orbital along the axis of Vzz holds 1.23 electrons, and the two across it 1.92 each on average; Br3's p orbital along the axis of Vzz holds 1.07 electrons, and the two across it 1.98 each on average. These counts move charge from anions to cations, so they compare only between sites with like neighbours, and to about 0.03 electron. In our tests such counts followed large changes of a gradient, but not always those of about 10%.", "Where the asymmetry is near 1, Vzz's sign and axis say little."]}, "run_times": {"this_property": ["r²SCAN+rVV10 single point with electric field gradients (12 atoms, 100 k-points): 10 s on 16 vCPUs (Intel Xeon).", "r²SCAN+rVV10 single point (12 atoms, 100 k-points): 13 s on 16 vCPUs (Intel Xeon).", "Together these used 6.1 vCPU-minutes."]}}